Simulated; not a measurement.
{"material": "LaIr₂ on GaN(000-1)", "family": "contacts to nitride semiconductors", "design": {"semiconductor": "GaN", "face": "(000-1)", "contact": "LaIr2"}, "name": "LaIr₂ on GaN(000-1)", "semiconductor": "GaN", "semiconductor_face": "(000-1)", "contact": "LaIr2", "contact_structure": "relaxed from COD 2310884", "contact_space_group": "Fd-3m", "spin": "none, so any magnetic order is left out", "terminating_element": null, "segregated_element": null, "method": "Periodic cells of alternating semiconductor and contact, each with two interfaces and its own orientation of the contact, which takes the strain. The learned potential PET-MAD chose each cell's endings and arrangement. Our DFT code then relaxed all but the semiconductor's middle in r²SCAN (PAW, 480 eV). A barrier joins r²SCAN's Fermi level to the bulk's HSE06 band edges through the electrostatic potential in that middle, with spin–orbit coupling in the valence edge. It is the named face's, and the interface energy is the mean of that face's and the opposite one's. The interface energy is against the bulk semiconductor and the strained contact, whose strain energy is the learned potential's, at the chemical potentials given, which are in the middle of any range that is left free, and against the pure element for any added atoms. That with no reservoir has each cell at the potentials that favour it least, of those that the two crystals allow. A relaxation has settled once its forces are under 0.12 eV/Å and the next step promises under 0.03 eV, or once they are under 0.35 eV/Å and two steps have gained under 0.03 eV.", "check_against_measurements": {"summary": "This method failed its comparison with measurements on such contacts. Against published electron barriers of 13 contacts on GaN and AlN, it was 1.16 eV off (root mean square), though studies of n-type and p-type layers differ by more than that among themselves. Within one study, the difference between two contacts was 1.00 eV off, which is worse than the 0.42 eV of predicting none. AlGaN₂, BN, most compounds and interface energies are unchecked. That comparison came before the search was made to favour stoichiometric faces, and a rerun of most of its cases was still worse than predicting none. The calculated gaps of GaN and AlN are 3.15 and 5.61 eV, against a measured 3.43 (Liu et al., MRS Proceedings) and 6.02 (Physical Review B 82, 075208, 2010). So these values are this method's, and aren't known to be a real contact's.", "properties": {}}, "notes": ["with one cell, the barrier is that of the arrangement found, and another search could give a different one", "on this polar face the barrier is rough, as the potential's slope in the semiconductor's middle is followed in a straight line to the face", "every interface is clean and at 0 K; the search lets the outer 3 to 4 Å of each crystal mix, which for a reactive metal can take up most or all of the contact, as that may be only 11 Å thick", "the search is short and can miss the lowest arrangement, and the barriers have no image lowering or band bending", "the k-mesh is shifted to leave out the zone's centre, so states at a band's very edge aren't sampled; a negative barrier means that the Fermi level lies in the band, and its size is rough", "VASP supplied the band edges' small steps from the k-mesh to the true extrema, and the spin–orbit shift", "in choosing the cells, any more or less N than a stoichiometric face has was priced at whichever end of the semiconductor's range of chemical potentials favours it least", "the search could add or remove outer atoms, so the element that meets the contact needn't be the one that usually ends this face"], "electron_barrier_eV": 1.69, "hole_barrier_eV": 1.46, "hse06_band_gap_eV": 3.15, "interface_energy_J_per_m2": 1.34, "interface_energy_with_no_reservoir_J_per_m2": 2.07, "values_are": "means over the cells", "cells_without_a_result": 0, "barrier_standard_error_eV": 0.27, "barrier_standard_error_is": "from the 0.27 eV by which such a contact's cells usually scatter", "chemical_potentials_against_the_elements_eV": {"Ga": -0.65, "N": -0.65, "La": -1.18, "Ir": -0.59}, "cells": [{"contact_face": "(111)", "contact_strains_percent": [1.4, 1.4], "area_angstrom2": 26.4, "formula": "Ga24Ir13La8N25", "electron_barrier_eV": 1.69, "hole_barrier_eV": 1.46, "interface_energy_J_per_m2": 1.34, "rough_electron_barrier_at_the_opposite_face_eV": 0.04, "k_mesh": [6, 6, 1], "largest_force_eV_per_angstrom": 0.13, "relaxation_settled": true, "thickest_mixed_layer_angstrom": 0.0, "contact_atoms": 21, "contact_atoms_over_3.6_angstrom_from_the_semiconductors": 14, "structure_from_the_learned_potential": {"lattice_angstrom": [[4.783, 2.761, 0.0], [-4.783, 2.761, 0.0], [-0.081, -1.051, 37.204]], "species": ["Ir", "Ir", "Ir", "La", "Ir", "La", "N", "Ga", "N", "N", "Ga", "N", "Ga", "Ga", "Ga", "Ga", "N", "N", "N", "Ga", "Ga", "Ga", "N", "N", "N", "Ga", "Ga", "Ga", "N", "N", "N", "Ga", "Ga", "Ga", "N", "N", "N", "Ga", "Ga", "Ga", "N", "N", "N", "Ga", "Ga", "Ga", "N", "N", "N", "Ga", "Ga", "Ga", "N", "N", "N", "La", "Ir", "La", "Ir", "Ir", "Ir", "La", "Ir", "La", "Ir", "Ir", "Ir", "La", "Ir", "La"], "cartesian_positions_angstrom": [[-2.262, 3.371, -13.264], [0.062, 2.028, -13.302], [2.457, 3.359, -13.184], [0.123, 4.842, -11.716], [-1.48, 1.883, -10.93], [1.708, 2.075, -10.583], [-0.417, 3.415, -9.991], [-0.064, 3.682, -8.151], [1.623, 2.78, -7.595], [-0.049, 5.526, -7.52], [3.252, 3.819, -8.454], [-1.564, 2.72, -7.372], [1.612, 0.872, -7.636], [-1.559, 2.731, -5.444], [-0.048, -0.012, -5.51], [1.608, 2.808, -5.546], [-3.199, 3.691, -4.947], [3.181, 3.666, -4.862], [0.017, 3.687, -4.885], [-3.188, 3.682, -2.917], [3.188, 3.682, -2.917], [0.0, 3.682, -2.917], [-1.594, 2.761, -2.277], [0.0, 0.0, -2.277], [1.594, 2.761, -2.277], [-1.594, 2.761, -0.32], [0.0, 0.0, -0.32], [1.594, 2.761, -0.32], [-3.188, 3.682, 0.32], [3.188, 3.682, 0.32], [0.0, 3.682, 0.32], [-3.188, 3.682, 2.277], [3.188, 3.682, 2.277], [0.0, 3.682, 2.277], [-1.594, 2.761, 2.917], [0.0, 0.0, 2.917], [1.594, 2.761, 2.917], [-1.587, 2.768, 4.87], [0.002, -0.004, 4.87], [1.589, 2.767, 4.87], [-3.188, 3.684, 5.496], [3.189, 3.684, 5.492], [0.0, 3.684, 5.533], [-1.593, 0.924, 7.434], [-3.188, 3.686, 7.44], [-0.0, 3.686, 7.508], [1.621, 2.754, 8.093], [-0.004, 0.034, 8.096], [-1.619, 2.746, 8.095], [1.627, 2.731, 10.039], [0.019, 0.048, 10.045], [-1.638, 2.76, 10.043], [0.002, 3.686, 10.47], [1.596, 0.926, 10.797], [-1.593, 0.925, 10.806], [0.022, 3.661, 12.746], [-1.582, 0.916, 12.9], [-3.168, 3.666, 13.355], [3.991, 2.313, 15.135], [-0.786, 2.265, 15.148], [1.642, 3.669, 15.15], [-3.17, 3.677, 16.788], [0.02, 3.68, 17.337], [3.207, 3.679, 17.853], [0.806, 2.295, 19.534], [-3.968, 2.306, 19.531], [-1.587, 3.677, 19.536], [3.168, 3.671, 21.194], [-3.202, 3.666, 21.751], [-0.02, 3.677, 22.23]]}, "structure_relaxed_in_r2scan": {"lattice_angstrom": [[4.783, 2.761, 0.0], [-4.783, 2.761, 0.0], [-0.083, -1.171, 37.171]], "species": ["Ir", "Ir", "Ir", "La", "Ir", "La", "N", "Ga", "N", "N", "Ga", "N", "Ga", "Ga", "Ga", "Ga", "N", "N", "N", "Ga", "Ga", "Ga", "N", "N", "N", "Ga", "Ga", "Ga", "N", "N", "N", "Ga", "Ga", "Ga", "N", "N", "N", "Ga", "Ga", "Ga", "N", "N", "N", "Ga", "Ga", "Ga", "N", "N", "N", "Ga", "Ga", "Ga", "N", "N", "N", "La", "Ir", "La", "Ir", "Ir", "Ir", "La", "Ir", "La", "Ir", "Ir", "Ir", "La", "Ir", "La"], "cartesian_positions_angstrom": [[-2.295, 3.437, -13.259], [0.064, 2.104, -13.27], [2.456, 3.484, -13.225], [0.098, 4.888, -11.709], [-1.501, 1.929, -10.925], [1.722, 2.146, -10.648], [-0.386, 3.454, -9.986], [-0.064, 3.676, -8.151], [1.619, 2.76, -7.579], [-0.052, 5.52, -7.494], [3.232, 3.818, -8.426], [-1.573, 2.726, -7.362], [1.606, 0.848, -7.769], [-1.572, 2.733, -5.453], [-0.035, -0.013, -5.519], [1.608, 2.781, -5.561], [-3.198, 3.685, -4.899], [3.181, 3.66, -4.856], [0.019, 3.678, -4.874], [-3.188, 3.682, -2.917], [3.188, 3.682, -2.917], [0.0, 3.682, -2.917], [-1.594, 2.761, -2.277], [0.0, 0.0, -2.277], [1.594, 2.761, -2.277], [-1.594, 2.761, -0.32], [0.0, 0.0, -0.32], [1.594, 2.761, -0.32], [-3.188, 3.682, 0.32], [3.188, 3.682, 0.32], [0.0, 3.682, 0.32], [-3.188, 3.682, 2.277], [3.188, 3.682, 2.277], [0.0, 3.682, 2.277], [-1.594, 2.761, 2.917], [0.0, 0.0, 2.917], [1.594, 2.761, 2.917], [-1.588, 2.765, 4.879], [-0.0, -0.006, 4.879], [1.588, 2.766, 4.879], [-3.188, 3.683, 5.487], [3.188, 3.682, 5.489], [-0.0, 3.683, 5.528], [-1.594, 0.922, 7.444], [-3.189, 3.683, 7.442], [-0.0, 3.683, 7.518], [1.618, 2.748, 8.084], [-0.0, 0.03, 8.084], [-1.619, 2.749, 8.084], [1.632, 2.723, 10.051], [0.015, 0.056, 10.053], [-1.649, 2.751, 10.052], [-0.0, 3.684, 10.464], [1.594, 0.923, 10.811], [-1.595, 0.922, 10.776], [0.008, 3.682, 12.744], [-1.582, 0.927, 12.897], [-3.181, 3.683, 13.425], [3.982, 2.333, 15.174], [-0.805, 2.278, 15.18], [1.632, 3.685, 15.164], [-3.176, 3.695, 16.81], [0.02, 3.696, 17.36], [3.205, 3.694, 17.872], [0.808, 2.299, 19.553], [-3.959, 2.312, 19.536], [-1.584, 3.685, 19.543], [3.198, 3.675, 21.184], [-3.174, 3.672, 21.763], [-0.005, 3.679, 22.218]]}}], "notes_on_the_results": {"notes": ["the search could add or remove atoms at the chemical potentials given, as if from a reservoir, and the interface energy includes what that gained; had the two crystals been their only source, with pure elements left over, the same cells would give 2.07 J/m², or less if those elements reacted in turn"]}, "run_times": ["structure search with the learned potential PET-MAD (70 atoms): 310 s on 16 vCPUs (Intel Xeon).", "r²SCAN relaxation in our DFT code (70 atoms): 177 s on 16 vCPUs (Intel Xeon).", "r²SCAN single point in our DFT code (70 atoms): 657 s on 16 vCPUs (Intel Xeon)."]}